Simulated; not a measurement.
{"formula": "Sb2Te5", "space_group": "C2/m", "property": "infrared spectrum", "method": {"name": "r²SCAN+rVV10, from the harmonic vibrations at Γ and the Born charges, with the response to a field in r²SCAN", "program": "dft", "known_error": "In our tests of r²SCAN on 200 measured infrared and Raman lines of 41 crystals, half of the frequencies were within 1.6% and nine in ten within 7%, soft ones worst, but no intensity was compared with a measurement."}, "notes": ["By symmetry, the optical modes are 6Ag + 3Bg, seen in Raman spectra alone; and 3Au + 6Bu, seen in infrared spectra alone.", "Only a few kinds of bond are examined in naming a mode's motion, so it may also stretch others.", "The lines are at their harmonic, transverse frequencies. Stability away from Γ wasn't calculated. Intensities are areas, averaged over directions and for a mole of the formula as it's written. A relative one has the largest as 100, and is null where symmetry forbids the line. Brackets give the direction of the field that is absorbed. Only the main shares of the kinetic energy are given.", "The values leave out spin–orbit coupling.", "The remaining notes are on the crystal's structure and ground state.", "Without spin–orbit coupling, a narrow gap in r²SCAN+rVV10 of a compound of Sb, Te, Hg or Tl can be too wide as well as too narrow.", "With spin–orbit coupling a gap in r²SCAN+rVV10 is usually too narrow, so it needn't be nearer the real one than the gap without."], "values": {"infrared_active_lines": 9, "strongest_line_cm-1": 78, "its_intensity_km_per_mol": 947, "total_intensity_km_per_mol": 2240, "highest_polar_longitudinal_frequency_cm-1": 185, "lines": [{"frequency_cm-1": 36, "symmetry": "Bg", "relative_intensity": null, "raman_active": true, "kinetic_energy": "Sb 53%, Te 47%"}, {"frequency_cm-1": 37, "symmetry": "Ag", "relative_intensity": null, "raman_active": true, "kinetic_energy": "Sb 54%, Te 46%"}, {"frequency_cm-1": 38, "symmetry": "Bu (⊥ b)", "relative_intensity": 8, "raman_active": false, "kinetic_energy": "Te 87%"}, {"frequency_cm-1": 47, "symmetry": "Au (∥ b)", "relative_intensity": 0, "raman_active": false, "kinetic_energy": "Te 76%, Sb 24%"}, {"frequency_cm-1": 57, "symmetry": "Ag", "relative_intensity": null, "raman_active": true, "kinetic_energy": "Te 63%, Sb 37%"}, {"frequency_cm-1": 60, "symmetry": "Bu (⊥ b)", "relative_intensity": 63, "raman_active": false, "kinetic_energy": "Te 53%, Sb 47%"}, {"frequency_cm-1": 78, "symmetry": "Au (∥ b)", "relative_intensity": 100, "raman_active": false, "kinetic_energy": "Te 99%", "motion": "stretches Te–Te"}, {"frequency_cm-1": 83, "symmetry": "Bu (⊥ b)", "relative_intensity": 10, "raman_active": false, "kinetic_energy": "Te 93%"}, {"frequency_cm-1": 84, "symmetry": "Ag", "relative_intensity": null, "raman_active": true, "kinetic_energy": "Te 99%"}, {"frequency_cm-1": 97, "symmetry": "Bg", "relative_intensity": null, "raman_active": true, "kinetic_energy": "Te 100%"}, {"frequency_cm-1": 103, "symmetry": "Ag", "relative_intensity": null, "raman_active": true, "kinetic_energy": "Te 83%, Sb 17%"}, {"frequency_cm-1": 109, "symmetry": "Bu (⊥ b)", "relative_intensity": 18, "raman_active": false, "kinetic_energy": "Te 94%"}, {"frequency_cm-1": 139, "symmetry": "Bg", "relative_intensity": null, "raman_active": true, "kinetic_energy": "Te 53%, Sb 47%", "motion": "stretches Sb–Te"}, {"frequency_cm-1": 140, "symmetry": "Au (∥ b)", "relative_intensity": 21, "raman_active": false, "kinetic_energy": "Te 53%, Sb 47%", "motion": "stretches Sb–Te"}, {"frequency_cm-1": 141, "symmetry": "Ag", "relative_intensity": null, "raman_active": true, "kinetic_energy": "Te 66%, Sb 34%", "motion": "stretches Sb–Te"}, {"frequency_cm-1": 166, "symmetry": "Bu (⊥ b)", "relative_intensity": 13, "raman_active": false, "kinetic_energy": "Te 82%, Sb 18%", "motion": "stretches Te–Te"}, {"frequency_cm-1": 183, "symmetry": "Bu (⊥ b)", "relative_intensity": 3, "raman_active": false, "kinetic_energy": "Sb 52%, Te 48%", "motion": "stretches Sb–Te"}, {"frequency_cm-1": 185, "symmetry": "Ag", "relative_intensity": null, "raman_active": true, "kinetic_energy": "Sb 57%, Te 43%", "motion": "stretches Sb–Te"}]}, "structure": {"cell": {"a": 15.301, "b": 4.145, "c": 9.238, "beta": 110.61}, "sites": [["Sb", "4i", 0.3756, 0, 0.6731], ["Te", "2a", 0, 0, 0], ["Te", "4i", 0.1339, 0, 0.5429], ["Te", "4i", 0.4239, 0, 0.1633]], "relaxed_in": "r²SCAN+rVV10", "starting_structure": "a calculated one from the Open Quantum Materials Database"}, "ground_state": {"method": "r²SCAN+rVV10", "program": "dft", "energy_above_hull_meV_per_atom": 109, "magnetic_order": "none"}, "notes_on_the_results": {"notes": ["The Born charges, as means over directions and each element's atoms, are 3.27 for Sb and −1.31 for Te. A line's dipole needn't follow from the mean Born charges, since their principal values run from 0.22 to 6.08 for Sb and from −5.02 to 7.86 for Te."]}, "run_times": {"this_property": ["r²SCAN+rVV10 finite-difference Γ-point phonons with their ground state (7 atoms, 144 k-points): 77 s on 16 vCPUs (AMD EPYC).", "r²SCAN DFPT permittivity and Born charges with their ground state (7 atoms, 144 k-points, further k-points of its own for the field's response): 2.8 min on 16 vCPUs (AMD EPYC).", "Together these used 65 vCPU-minutes."]}}